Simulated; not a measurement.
{"formula": "Y4SiAs2S", "space_group": "P2/m", "property": "plasma frequency and Fermi velocity", "method": {"name": "r²SCAN", "program": "The DFT code and BoltzTraP2 26.3.1", "known_error": "In our tests on 28 metals, its plasma frequencies missed the measured ones by 13% in the median and were mostly too high, most of all in the magnets Fe and FeSn, at 1.7 and 2.6 times the measured."}, "notes": ["BoltzTraP2 interpolated the bands from 784 irreducible k-points. The sums over the Fermi surface are at 300 K, without spin–orbit coupling. The plasma frequency is Drude's, unscreened. All electrons are taken to have one mean free path λ, which isn't calculated. Correlations that make electrons heavier are left out."], "values": {"plasma_frequency_eV": 2.05, "rms_fermi_velocity_1e5_m_per_s": 5.79, "resistivity_times_mean_free_path_1e-16_ohm_m2": 71.0, "lowest_plasma_frequency_eV": 1.81, "highest_plasma_frequency_eV": 2.18, "resistivity_times_mean_free_path_along_best_axis_1e-16_ohm_m2": 61.4, "resistivity_times_mean_free_path_along_worst_axis_1e-16_ohm_m2": 87.2}, "structure": {"cell": {"a": 7.065, "b": 4.076, "c": 7.074, "beta": 109.31}, "sites": [["Y", "2m", 0.2497, 0, 0.7545], ["Y", "2n", 0.2475, 0.5, 0.2484], ["Si", "1a", 0, 0, 0], ["As", "1e", 0.5, 0.5, 0], ["As", "1g", 0.5, 0, 0.5], ["S", "1f", 0, 0.5, 0.5]], "relaxed_in": "r²SCAN", "starting_structure": "a calculated one from the Alexandria database"}, "ground_state": {"method": "r²SCAN", "program": "dft", "energy_above_hull_meV_per_atom": 35, "magnetic_order": "none"}, "notes_on_the_results": {"notes": ["The plasma frequency is 2.18 eV at 5° from [10−1], 2.13 along b and 1.81 at 5° from [101], with a root mean square of 2.05. On their own k-mesh, these sums have 0.11 states per eV and atom at the Fermi level.", "The resistivity times λ is 61.4 × 10⁻¹⁶ Ω m² along b, 69.0 at 8° from [10−1] and 87.2 at 8° from [101], with a harmonic mean of 71.0."]}, "run_times": {"this_property": ["r²SCAN single point with band energies, 5 runs (8 atoms, 240 k-points): from 7 s (bands at 113 k-points) to 18 s (bands at 784 k-points) on 16 vCPUs (AMD EPYC), summing to 60 s.", "BoltzTraP2, band interpolation and Boltzmann transport, 3 runs (8 atoms, 5 bands): from 4 s (113 irreducible k-points) to 7 s (784 irreducible k-points) on 4 vCPUs (AMD EPYC), summing to 15 s.", "Together these used 17 vCPU-minutes."]}}